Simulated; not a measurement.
{"formula": "Ba5Al3F19", "space_group": "I4/m", "property": "orbital make-up of the electronic states", "method": {"name": "r²SCAN, with Löwdin's projections of the states", "program": "our DFT code", "known_error": "In our tests on 61 crystals, our DFT code and VASP agreed within 0.05 eV on a centre and 1 point on a share nine times in ten, but another choice of orbitals often changes a share by 10 to 60% of itself, and typically moves a centre by 0.1 eV, or by 0.3 for an early metal's d and 0.7 for a metal's p."}, "notes": ["Our DFT code projects the states on free atoms' orbitals, made orthogonal by Löwdin's method, and our own script averages over energy, so counts and shares are approximate.", "A shell's centre is the mean energy of the middle 80% of its filled states, over all its element's atoms, and its marks are the means around their 10% and 90% points. Its count includes its share of the bonds, so a formally empty shell has one too.", "What a shell has below the lowest energy that is counted, as in the 2s bands of N, O and F, is left out, so its count can be short.", "Energies are from the valence-band top, and states are counted down to −12 eV, or −17 for Ba 5p. A shell may have gaps between its marks, so its centre is a mean and needn't be a level. Weight in a distant band can pull a mark far out, and the centre too.", "The shares of the highest filled and the lowest empty state are means over any states that are degenerate with them. Those within 0.3 eV can differ, since a flatter band nearby can outweigh that state.", "The empty d shell of Ba is projected on for the shares, and not for the counts.", "The d shell of Ba is wide enough to take in part of the neighbours' states, so its weight in the filled states can be too high.", "These states are calculated without spin–orbit coupling, which would split Ba 5p.", "The remaining notes are on the crystal's structure and ground state.", "The gap of a halide in r²SCAN is typically 25 to 35% too narrow, by our tests."], "caution": "Some of these results are doubtful; see the notes after them.", "values": {"filled_shells": {"Ba 5p": {"electrons_per_atom": 5.9, "centre_eV": -8.51, "lower_mark_eV": -8.7, "upper_mark_eV": -7.1}, "Al 3p": {"electrons_per_atom": 0.5, "centre_eV": -3.11, "lower_mark_eV": -5.7, "upper_mark_eV": -1.9}, "F 2p": {"electrons_per_atom": 5.8, "centre_eV": -1.56, "lower_mark_eV": -3.5, "upper_mark_eV": -0.2}}, "shares_within_0.3_eV_of_the_valence_band_top_percent": {"F 2p": 96, "Ba 5d": 2, "the rest": 2}, "shares_within_0.3_eV_of_the_conduction_band_bottom_percent": {"Ba 5d": 54, "F 2p": 4, "Al 3p": 1, "the rest": 41}, "shares_of_the_highest_filled_state_percent": {"F 2p": 95, "Ba 5d": 2, "the rest": 4}, "shares_of_the_lowest_empty_state_percent": {"Ba 5d": 22, "F 2p": 2, "Al 3p": 1, "the rest": 75}}, "structure": {"cell": {"a": 14.568, "c": 7.481}, "sites": [["Ba", "4d", 0, 0.5, 0.25], ["Ba", "8h", 0.0542, 0.2138, 0], ["Ba", "8h", 0.26, 0.4136, 0], ["Al", "4e", 0, 0, 0.2533], ["Al", "8h", 0.1775, 0.6579, 0], ["F", "2a", 0, 0, 0], ["F", "2b", 0, 0, 0.5], ["F", "8h", 0.0754, 0.3833, 0], ["F", "8h", 0.1232, 0.5471, 0], ["F", "8h", 0.233, 0.2339, 0], ["F", "16i", 0.0497, 0.8884, 0.2413], ["F", "16i", 0.0949, 0.6956, 0.1688], ["F", "16i", 0.114, 0.2432, 0.3338]], "relaxed_in": "r²SCAN", "starting_structure": "a calculated one from the Materials Project"}, "ground_state": {"method": "r²SCAN", "program": "our DFT code", "energy_above_hull_meV_per_atom": 13, "magnetic_order": "none"}, "notes_on_the_results": {"notes": ["The highest energy at which Ba 5p holds most of the states is −8.05 eV, and the next band begins 2.05 eV above that.", "The rest of the states lies in shells that aren't named, such as most elements' outer s, or in no orbital, as between the atoms. At the conduction-band bottom it is so large that the named shells are a poor description. Most metals' empty p shells aren't projected on, so their neighbours' counts and shares take in part of that weight."]}, "run_times": {"this_property": ["Our DFT code, r²SCAN single point with density of states, 2 runs (54 atoms, 4×4×4 k-mesh, 9×9×9 k-mesh for the density of states): 3.5 to 4.0 min each on 16 vCPUs (AMD EPYC).", "Of these, the runs added for the analysis of the shells (methods run: r²SCAN) used 65 vCPU-minutes.", "Of these, the runs added for the analysis of the band edges (methods run: r²SCAN) used 55 vCPU-minutes.", "A calculation may also rest on runs that weren't added for it."]}}